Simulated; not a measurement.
{"formula": "Na2O", "space_group": "Fm-3m", "property": "large polarons", "method": {"name": "r²SCAN, by Fröhlich's model and Feynman's solution of it, from the band masses, the Born charges and the vibrations at Γ", "program": "dft", "known_error": "In our tests on six simple semiconductors and halides, the electrons' coupling lay within 20% of the value that follows from measurements in five (listed by Devreese, arXiv:cond-mat/0004497) and was half of it in CuCl (whose measured phonon we took from memory), and holes, edges of d or f bands and compounds of Pb, Bi or Po weren't tested."}, "notes": ["Masses are in electron masses, at the polar phonons' energy from each band edge, and α is the Fröhlich coupling. The model leaves out short-range forces, which can trap a carrier whatever its α.", "Here k is in the reciprocal vectors of the cell that is given.", "The remaining notes are on the crystal's structure and ground state.", "The gap in r²SCAN is typically 20 to 30% too narrow, by our tests."], "structure": {"cell": {"a": 5.498}, "sites": [["Na", "8c", 0.25, 0.25, 0.25], ["O", "4a", 0, 0, 0]], "relaxed_in": "r²SCAN", "starting_structure": "a measured one from the Crystallography Open Database"}, "values": {"electron_frohlich_coupling": 1.86, "electron_polaron_binding_meV": 106, "electron_polaron_mass_m_e": 0.53, "hole_frohlich_coupling": null, "hole_polaron_binding_meV": null, "hole_polaron_mass_m_e": null, "mean_longitudinal_polar_phonon_meV": 56}, "ground_state": {"method": "r²SCAN", "program": "dft", "energy_above_hull_meV_per_atom": 0, "magnetic_order": "none"}, "notes_on_the_results": {"notes": ["ε∞ is 2.85 and ε₀ is 6.46, and 1/ε∞ − 1/ε₀, as a mean over directions, is 0.196. The longitudinal polar modes that screen most lie at about 56 meV.", "Electrons, at Γ: the conductivity mass is 0.37, and α uses ⟨√m⟩² = 0.37. Summed over the polar modes, α is 1.86, and with a mean phonon of 56 meV the length √(ħ/2mω) is 13.6 Å. The polaron is bound by 106 meV, and its mass is 0.53.", "Holes, at a point near k = (0.25, 0.25, 0): the conductivity mass is 7.9, and α uses ⟨√m⟩² = 12. Summed over the polar modes, α is 10.53, and with a mean phonon of 56 meV the length √(ħ/2mω) is 2.4 Å. The polaron is bound by 815 meV, and its mass is 1800. With the band's anisotropy, the coupling adds to the polaron's mass, to first order, as α = 14.45 would in a round band. By direction and band, the masses run from about 2.6 to 32 or more, so one mass stands for them only roughly. The polaron's binding and mass are unsure, since so strongly coupled a carrier may well trap itself and hop, which a large polaron's model doesn't describe. None of these numbers for the holes counts as a value, since in r²SCAN another valley at Γ, or a flat stretch of the band, lies within 0.05 eV of their edge, and the model leaves that out.", "Each band within 0.12 eV of an edge is calculated out to 0.4 Å⁻¹ from it, and interpolated smoothly between the calculated directions. The conductivity mass is from the carriers' mean squared speed in those bands, by Boltzmann's weights. Their kT is set to two fifths of the phonons' energy, so that a parabolic band's current would be carried at that energy.", "For the coupling and the range of masses, a band is taken as a parabola in each direction, which understates α and the polaron's mass where it flattens further out. Where it doesn't reach the phonons' energy, the parabola is fitted where it comes nearest to that, and is rough. In the coupling, a split-off band counts by its Boltzmann factor at 300 K, or is left out if it's over 0.04 eV away and flat in some direction. A polaron's mass is the conductivity mass times the factor that Feynman's whole solution gives for the ellipsoid that best fits its band."]}, "run_times": {"this_property": ["r²SCAN DFPT Γ-point phonons, permittivity and Born charges with their ground state (3 atoms, 7×7×7 k-mesh, further k-points of its own for the field's response): 10 s on 4 vCPUs (AMD EPYC).", "r²SCAN single point with band energies, 5 runs (3 atoms, 6×6×6 k-mesh): from 3 s (bands at 1 k-point) to 4 s (bands at 2 k-points) on 4 vCPUs (AMD EPYC), summing to 18 s.", "Together these used 1.9 vCPU-minutes."]}}